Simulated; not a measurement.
{"fragment": "COOH", "formula": "CHO2", "covered_by": "CH2CHCH2*, 3 in the cell, or 2.9 a nm²", "face": "Ru(0001)", "about": "Part of a network of reactions for the thermal atomic layer deposition of Ru on itself. The slab was cut from the crystal at rev-vdW-DF2's lattice (a = 2.711, c = 4.276 Å), and is 6.4 Å thick, with its lowest 50% of atoms held. In rev-vdW-DF2's tests of this slab with Cl, CO and an adatom, a finer k-mesh than the energies' moved an energy of adsorption by up to 0.01 eV (0.5%), a wider cell (where the site was the same) by 0.01 eV (0.6%), and more held layers by 0.07 eV (3.3%), where the percentages are of those energies' mean size.", "method": "Plane-wave PAW DFT in our DFT code. rev-vdW-DF2 made the structures and vibrations, from starts that learned potentials proposed, and r²SCAN+rVV10, optB88-vdW and RPBE are single points on those structures. optB88-vdW is close kin to rev-vdW-DF2, so their agreement shows little. RPBE has no dispersion, so it binds large fragments too weakly, to the slab and to each other. A star marks what is adsorbed. Energies are electronic, with no zero-point energy unless they say so. PET-MAD ran with D3 dispersion. The slab is Ru64, with its lowest 32 atoms held, in a cell of 1.02 nm² by 22.5 Å, with a dipole correction. Its k-mesh is 2×2 shifted for structures and 3×3 shifted for energies, which are extrapolated from a Gaussian smearing of 0.2 eV. Each energy had a search for lower electronic states. rev-vdW-DF2's also tested for a magnet, and the other methods have spin only where it found one. In a bond or a structure the slab's atoms are marked (s) and the layer's (l), and z is from the slab's highest atom under the layer alone. Atoms count as bonded within 1.22 times the sum of their covalent radii plus 0.1 Å, and hollows of different stacking aren't told apart. Wavenumbers are with the slab held still, so by the reduced mass the stretch of a bond to one of its atoms is too low, by up to about half where that atom is much the lighter. The layer is held still too, so the stretch of a heavy atom's bond to one of its light atoms can be several times too low. The layer's copies are spectators, and whatever the equation names is added to them. Every structure has that same count, which stay whole on the slab but are arranged anew, and its energy is taken against the layer alone, as its own search arranged it, which needn't be the lowest way. What is added can squeeze the spectators into the rest of a small cell, which can cost more than on a wide face at this coverage. Only a metal atom that is added, bare or in a complex, may bond to spectators, and not if one of its ligands is their like. Any other bond to one counts as another species, and so as another step. Whether such a layer would form, or last at a process's temperature, isn't tested here.", "the_layer_alone_in_rev-vdW-DF2": {"copies_by_their_bonds": {"C to 1 Ru (×3)": 2, "C to 1 Ru; C to 2 Ru (×2)": 1}}, "known_errors": ["Against 9 binding energies of H, O and small molecules on Ru, Rh and Ir, derived from measurements, the mean absolute error was 0.33 eV (29% of the mean size) in rev-vdW-DF2, 0.49 (43%) in r²SCAN+rVV10, 0.33 (29%) in optB88-vdW and 0.29 (25%) in RPBE. In rev-vdW-DF2, all of them were too strong. RPBE's error is mostly that of NH₃ and two alkanes, which it binds too weakly or not at all. In rev-vdW-DF2, 7 differences between them of over 0.2 eV (0.61 on average) were 25% off, and 100% had the right sign. So rev-vdW-DF2 missed our pass mark (0.2 eV and 25%, with differences under 50% off and 85% right in sign). Trends between faces are barely tested. No measured case had a halogen, a precursor or a large ligand, or was on Mo or a compound.", "That check is of clean faces. Among spectators only two values were checked, water's binding among O on Ru and CO's barrier to burning among O on Rh (with 0.44 of a layer, against the measured 0.5), and the mean absolute error was 0.18 eV (20% of the mean size) in rev-vdW-DF2, 0.33 (37%) in r²SCAN+rVV10, 0.18 (21%) in optB88-vdW and 0.27 (30%) in RPBE. These are too few for a pass.", "A lower arrangement may exist. A fragment that is no step's reactant has seldom had such a start.", "Of 161 random states and tops on covered faces, a search twice as long from another seed found one lower by over 0.1 eV for 29 (18%), by 1.12 eV at most, and only a higher one for 25. It found one for 1 of the 2 that had none.", "In 14 random cases with no spin in the narrower cells, VASP's r²SCAN+rVV10 gave the saddles' heights over their two ends within 0.008 eV of this program's on average (1.0% of their mean size), and 0.04 eV at worst."], "search": "The learned potential PET-MAD relaxed 72 starts, and then 32 changes to the lowest. Some were set aside, as it bonded to a spectator (6 starts); it broke up (1 start); a spectator broke up (1 start). Another learned potential relaxed the lowest again. DFT relaxed 5 of the proposed structures.", "reaction": "2 H2O(g) + CH4(g) → COOH* + 3.5 H2(g)", "its_energy_eV": {"covered": {"rev-vdW-DF2": 0.96, "r²SCAN+rVV10": 1.0, "optB88-vdW": 1.0, "RPBE": 2.28, "range": "1.32 eV, 101% of their mean size (0.04 eV without RPBE)", "signs": "agree"}, "clean": {"rev-vdW-DF2": 1.01, "r²SCAN+rVV10": 1.11, "optB88-vdW": 0.96, "RPBE": 1.88}}, "rise_from_the_clean_face_eV": {"rev-vdW-DF2": -0.05, "r²SCAN+rVV10": -0.11, "optB88-vdW": 0.04, "RPBE": 0.4, "range": "0.51 eV, 340% of their mean size (0.15 eV without RPBE)", "signs": "differ"}, "in_rev-vdW-DF2": {"bonded": "O to 1 Ru; C to 1 Ru", "bonded_on_the_clean_face": "O to 1 Ru; C to 1 Ru", "bonds_to_the_slab_Å": {"O1–Ru(s)": [2.19], "C2–Ru(s)": [2.02]}, "own_bonds_Å": {"O1–C2": 1.28, "C2–O3": 1.36, "O3–H4": 0.98}, "bader_charge_e": -0.53, "bader_charges_e": {"O1": -1.11, "C2": 1.11, "O3": -1.08, "H4": 0.55}, "work_function_eV": {"the_layer_alone": 3.92, "with_it": 4.1}, "wavenumbers_cm-1": "72 145 179 254 340 470 600 681 1067 1190 1386 3487", "to_the_nearest_spectators_Å": ["O1–H(l) 2.26", "O1–H(l) 2.50", "C2–H(l) 2.64"], "structure_Å": "O1 0.00 0.00 2.01; C2 0.61 -1.10 1.81; O3 0.75 -1.86 2.94; H4 1.19 -2.68 2.63; Ru(s) 0.03 0.72 -0.06; Ru(s) 1.35 -1.61 0.00; H(l) 2.05 0.69 2.67; H(l) -0.86 2.27 2.59; H(l) -1.95 -1.66 2.15"}, "run_times": ["a search for a fragment's layers with the learned potential PET-MAD (136 atoms): 3,846 s on 16 vCPUs (AMD EPYC).", "anneals by molecular dynamics, and relaxations with a learned potential, and not DFT (88 atoms): 125 s on one shared H100.", "relaxations with a learned potential, and not DFT, 2 runs (88 to 92 atoms): 2 s each on one shared H100.", "rev-vdW-DF2 relaxation of a slab in our DFT code, 9 runs (88 to 92 atoms): 64 to 567 s each on 16 vCPUs (AMD EPYC, Intel Xeon).", "rev-vdW-DF2 single point on a slab in our DFT code, with a search for lower electronic states, 4 runs (88 to 92 atoms): 33 to 490 s each on 16 vCPUs (AMD EPYC).", "a search for a fragment's poses with the learned potential PET-MAD (68 atoms): 152 s on 16 vCPUs (AMD EPYC).", "a search for a fragment's poses among spectators with the learned potential PET-MAD (92 atoms): 391 s on 16 vCPUs (Intel Xeon).", "r²SCAN+rVV10 single point on a slab in our DFT code, with a search for lower electronic states, 2 runs (88 to 92 atoms): 132 to 179 s each on 16 vCPUs (AMD EPYC, Intel Xeon).", "optB88-vdW single point on a slab in our DFT code, with a search for lower electronic states, 2 runs (88 to 92 atoms): 84 to 106 s each on 16 vCPUs (Intel Xeon).", "RPBE single point on a slab in our DFT code, with a search for lower electronic states, 2 runs (88 to 92 atoms): 46 to 78 s each on 16 vCPUs (AMD EPYC, Intel Xeon).", "rev-vdW-DF2 force constants of an adsorbate by finite differences in our DFT code (92 atoms): 361 s on 16 vCPUs (AMD EPYC)."]}